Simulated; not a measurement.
{"material": "amorphous Ho₂O₃ on Ge", "family": "amorphous insulators on silicon, germanium and other cubic channels", "design": {"channel": "Ge", "host": "Ho", "guest": null, "share": 0.3, "nitrogen": 0}, "what": "band alignment of amorphous Ho₂O₃ and Ge(001), as the mean of 10 stacks", "method": "A stack is periodic, with two abrupt interfaces on Ge(001), and has no native oxide, interlayer, hydrogen or fixed charge. The insulator has just enough extra anions to take the electrons of the faces' cut bonds. The insulator was melted and quenched between the faces by the learned potential PET-MAD, with every mass set to 25 u, under restraints that keep the channel whole, its back bonds free of anions, the anions apart and the film unpolarised. Then r²SCAN relaxed it for up to about eight steps at one k-point, with the channel's inner planes held, and lined up the two sides by the potentials at their atoms. The insulator's edges are medians over 6 cells of the glass alone, which PET-MAD quenched and r²SCAN relaxed. They are from PBE0 with 1/ε∞ of exact exchange, in one snapshot of PET-MAD's zero-point and 300 K vibrations. The channel's edges are HSE06's at r²SCAN's lattice, with the valence edge raised as spin–orbit coupling raises r²SCAN's. The code is our DFT code, but for the channel's lattice and spin–orbit shift and the glass's ε∞, which are VASP's. The optical permittivity is from r²SCAN in VASP.", "check_against_measurements": {"summary": "This method failed its check, against internal photoemission from one group on 12 channels and photoemission from seven groups on silicon. Between channels, a change in the insulator's conduction edge over the channel's valence edge was 0.68 eV off (root mean square), where 0.5 was allowed and predicting no change gives 0.70. A change of insulator was 0.69 eV off for electrons, against 0.64, and 0.87 for holes, against 0.92. Without silica, both were about twice as far off as predicting no change. Against internal photoemission, the conduction edges of insulators other than silica lay 0.5 eV too low on silicon, on average, and 0.5 eV too high on germanium. Barriers for holes were 0.7 eV too high on average, and Al₂O₃'s and HfO₂'s on silicon 0.9 to 2.3 eV too high. Nine of the alloy channels weren't compared, SiGe among them. The channel's gap, which the barrier for electrons subtracts, is unchecked, as are the density, the permittivity and the bonds.", "properties": {}}, "known_limit": "Where our DFT code holds a lanthanide's 4f shell in the core, it uses pslibrary's PAW files with an added f projector. That projector was set by agreement with VASP, so a repeat in VASP isn't wholly independent.", "caveats": ["The potential feels no long-range field, and it sets where the ions near the interface end up, and so the interface's dipole. Melting eight pairs again in r²SCAN moved their mean barriers by up to 0.7 eV, and the standard errors leave that out.", "A stack has a gap if r²SCAN gives it over 0.3 eV at its one k-point. The others are averaged in, and the mean is unsound if they are the majority.", "The learned potential treated Ho as Y. DFT has Ho with its 4f shell in the core, so the edges leave out any 4f levels.", "By our own rule, a cell is partly crystallised if its cations' strongest Bragg peak is over half a perfect crystal's. Glassy ones have 0.15 to 0.4 of it, and some lie between.", "The hybrid's gaps of these glasses can miss those of real films by about 2 eV either way. Silica's is 9.9 eV against a measured 8.9 (Afanas'ev and Stesmans, 2000)."], "percent_of_stacks_with_a_gap": 90.0, "channel_gap_ev": 0.618, "values": {"electron_barrier_ev": 2.266, "hole_barrier_ev": 2.36, "insulator_gap_ev": 5.244, "density_g_cm3": 8.359, "optical_permittivity": 3.783}, "standard_errors_of_sampling": {"electron_barrier_ev": 0.1, "hole_barrier_ev": 0.091, "insulator_gap_ev": 0.078, "density_g_cm3": 0.037, "optical_permittivity": 0.019}, "standard_deviation_between_stacks_ev": 0.274, "with_the_glass_edges_from": {"r2scan": {"electron_barrier_ev": 1.634, "hole_barrier_ev": 1.356}, "hse06": {"electron_barrier_ev": 1.986, "hole_barrier_ev": 2.008}, "dielectric_dependent_pbe0_at_rest": {"electron_barrier_ev": 2.374, "hole_barrier_ev": 2.476}}, "partly_crystallised_but_counted_with_the_rest": {"stacks": "1 of 10", "cells_of_the_glass": "0 of 6"}, "definitions": "The barrier for holes is the channel's valence edge less the insulator's, and that for electrons is the insulator's conduction edge less the channel's. By our own rule, the glass's valence edge passes over one filled level for every 20 anions, which in oxides usually puts it 0.2 to 0.7 eV under the highest, and with nitrogen can put it further. Its conduction edge passes over up to as many empty levels that are spread over fewer than ten atoms.", "run_times": ["r²SCAN and HSE06 on the channel's crystal in our DFT code (8 atoms): 44 s on 16 vCPUs (Intel Xeon).", "melt, quench and vibrations of the glass with PET-MAD, 6 runs (95 atoms): 888 to 1,069 s each on 4 vCPUs (Intel Xeon).", "r²SCAN relaxation of the glass in our DFT code, 6 runs (95 atoms): 86 to 418 s each on 16 vCPUs (AMD EPYC).", "levels of the glass in our DFT code, once with HSE06 and twice with dielectric-dependent PBE0, 6 runs (95 atoms): 182 to 625 s each on 16 vCPUs (AMD EPYC, Intel Xeon).", "melt and quench of the insulator on the channel with PET-MAD, 10 runs (224 atoms): 903 to 1,505 s each on 16 vCPUs (AMD EPYC, Intel Xeon).", "r²SCAN relaxation of the stack in our DFT code, 10 runs (224 atoms): 329 to 1,108 s each on 16 vCPUs (AMD EPYC, Intel Xeon)."]}